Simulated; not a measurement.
{"formula": "CaAg4Zn2", "space_group": "I4/mmm", "property": "electron–phonon coupling and superconductivity", "method": {"name": "Harmonic phonons and their coupling to the electrons by linear response in r²SCAN, without spin–orbit coupling, and then the isotropic Eliashberg equations, with an assumed μ* of 0.13, the conventional value (arXiv:cond-mat/9604124), which we take at the phonons' root mean square energy", "program": "dft", "known_error": "In our tests on 39 superconductors it gave 0.3 to 5.5 times the measured transition temperature, and typically 1.3 times, on 20 its λ was typically 1.5 times the value inferred from experiment, and a few metals that hardly superconduct, or don't, got transitions of up to 12 K."}, "notes": ["The mesh of phonons stands for a supercell 16 Å wide. The electrons' smearing of 0.4 eV, with which the phonons were calculated, can hide a weak charge-density wave. For the sums over the Fermi surface, the phonons and their coupling were interpolated onto a much denser mesh.", "A transition temperature of zero means that none was found down to 0.1 K.", "Our own script gets the gap at 0 K, which is Δ and not 2Δ, from the isotropic transition by Mitrović's fit, the coherence length from that gap, and the penetration depth from λ and the plasma energy, as means over directions for a crystal without defects."], "caution": "Some of these results are doubtful; see the notes after them.", "structure": {"cell": {"a": 6.98, "c": 5.271}, "sites": [["Ca", "2a", 0, 0, 0], ["Ag", "8h", 0.3026, 0.3026, 0], ["Zn", "4d", 0, 0.5, 0.25]], "relaxed_in": "r²SCAN", "starting_structure": "a calculated one from the Alexandria database"}, "values": {"electron_phonon_coupling_lambda": 0.39, "lambda_by_the_element_that_moves": {"Ca": 0.04, "Ag": 0.23, "Zn": 0.12}, "three_lowest_branches_share_of_lambda_percent": 31, "most_strongly_coupled_share_of_the_zone_that_gives_half_of_lambda_percent": 43, "superconducting_temperature_K": 0.13, "superconducting_temperature_at_other_mu_star_K": {"0.10": 0.33, "0.16": 0}, "superconducting_temperature_anisotropic_K": 0.15, "superconducting_temperature_by_mcmillans_formula_K": 0.16, "superconducting_temperature_by_allen_and_dynes_formula_K": 0.16, "superconducting_gap_meV": 0.02, "london_penetration_depth_nm": 38, "coherence_length_nm": 6400, "sommerfeld_coefficient_with_phonon_enhancement_mJ_per_K2_per_mol_of_formula_units": 8.6, "states_of_both_spins_at_fermi_level_per_eV_per_atom": 0.37, "plasma_energy_eV": 6.1, "root_mean_square_fermi_speed_1e6_m_per_s": 0.83, "coupling_weighted_logarithmic_mean_phonon_energy_meV": 9.6, "coupling_weighted_root_mean_square_phonon_energy_meV": 13, "lambda_times_mean_square_phonon_energy_meV2": 61, "phonon_energy_below_which_half_of_lambda_lies_meV": 11, "highest_phonon_energy_meV": 24}, "ground_state": {"method": "r²SCAN", "program": "dft", "energy_above_hull_meV_per_atom": 21, "magnetic_order": "none"}, "notes_on_the_results": {"notes": ["The anisotropic transition temperature is from equations that let the gap vary over the Fermi surface, and follow the density of states away from the Fermi level. At a quarter of that temperature, the middle 90% of the states at the Fermi level have gaps of 0.017 to 0.027 meV, a spread of 47% of their mean. With a transition under 1 K, that spread is unsure, and isn't among the values.", "With an eighth of the points on the mesh for the Fermi surface, λ comes out within 1%, and the transition within 0.1 K. The full mesh's density of states is within 3% of the converged one. The phonons' own mesh wasn't refined. The phonons were calculated directly at none of the wavevectors that would double the primitive cell, so an instability there could be missed.", "The remaining notes are on the crystal's structure and ground state.", "The crystal's relaxation began in space group Immm with 7 atoms in the primitive cell, and ended within 0.03 Å of the higher symmetry of space group I4/mmm."]}, "run_times": {"this_property": ["r²SCAN single point, 2 runs (7 atoms): 5 s (96 k-points) and 14 s (720 k-points) on 4 vCPUs (Intel Xeon).", "r²SCAN relaxation (7 atoms, 7×7×7 k-mesh, 4 steps): 13 s on 4 vCPUs (Intel Xeon).", "r²SCAN DFPT electron–phonon coupling with its ground state, Boltzmann resistivity and Eliashberg equations (7 atoms, 6×6×6 k-mesh, 3×3×3 q-mesh, 16×16×16 fine k- and q-mesh): 7.0 min on 60 vCPUs (Intel Xeon).", "Together these used 7.1 vCPU-hours."]}}